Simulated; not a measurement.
{"formula": "InBS2", "space_group": "R-3m", "property": "Bader charges", "method": {"name": "r²SCAN, with Bader's analysis of the density", "program": "our DFT code", "known_error": "In our tests on over 100 crystals, our DFT code's and VASP's mean charges of an element differed by 0.01 e in the median, and by about 0.3 e at most, in perchlorates, where our DFT code's match a calculation with all the electrons."}, "notes": ["Sites are numbered by element in the order of the structure's list, and are given only where an element's atoms differ by 0.05 e or more.", "A Bader charge is not an oxidation state: in a salt it's usually smaller, and in an alloy it also counts how the atoms share the space.", "Our own script averages the atoms' charges, and gives any maximum of the density on a bond between two like atoms of a non-metal or metalloid to those atoms.", "The remaining notes are on the crystal's structure and ground state.", "The gap in r²SCAN is typically 20 to 30% too narrow, by our tests."], "values": {"mean_charges_e": {"In": 0.67, "B": 1.63, "S": -1.15}, "charges_of_unlike_sites_e": {"S1": -1.2, "S2": -1.11}, "mean_basin_volumes_Å3": {"In": 29.1, "B": 3.7, "S": 25.4}}, "structure": {"cell": {"a": 9.951, "c": 17.533}, "sites": [["In", "18h", 0.1374, 0.8626, 0.0829], ["B", "18h", 0.1022, 0.8978, 0.2948], ["S", "18h", 0.1068, 0.8932, 0.7392], ["S", "18h", 0.1246, 0.8754, 0.4064]], "relaxed_in": "r²SCAN", "starting_structure": "a calculated one from the Alexandria database"}, "ground_state": {"method": "r²SCAN", "program": "our DFT code", "energy_above_hull_meV_per_atom": 160, "magnetic_order": "none"}, "run_times": {"this_property": ["Our DFT code, r²SCAN single point with Bader charges (24 atoms, 80 k-points): 42 s on 4 vCPUs (AMD EPYC)."]}}